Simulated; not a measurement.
{"material": "amorphous Sb₃₅As₂₉S₃₆", "family": "infrared chalcogenide glasses", "design": {"base": "S", "second": "As", "second_percent": 29, "third": "Sb", "third_percent": 35, "fourth": null, "fourth_percent": 0}, "nominal_atomic_percent": {"As": 29.0, "S": 36.0, "Sb": 35.0}, "method": "A learned potential (a NEP) cooled 6 melts of about 100 atoms (starting temperature 1200 K) at 0.7 K/ps, under 0.3 GPa, and another, PET-MAD, annealed them. r²SCAN+rVV10 then relaxed each glass's atoms and volume at 0 K. The melts were cooled under a load, which was chosen to bring six trial glasses near their measured densities. So fast a quench leaves more disorder than a real glass has, and the composition may really crystallise or unmix. The cells were relaxed in r²SCAN+rVV10 at one k-point, without spin, first by VASP and then more tightly by our DFT code, which moved a cell's atoms by up to 0.91 Å. The density, the neighbours, the spectrum and HSE06's levels are our DFT code's, of the cells as it left them. The moduli, the formation energy and any dielectric constant are VASP's, of the cells as VASP had left them. A cell counts as relaxed if no force is over 0.15 eV/Å. A learned potential proposes how the ions follow a strain or a field, and directions in which it slides are pinned. That can leave one cell's modulus a fifth too high. The moduli are Voigt's averages, an upper bound. Neighbours are counted within 0.4 Å of the sum of their covalent radii but not across four-membered rings, and their means are over the atoms. The mean bond length averages each kind of bond's median. The formation energy is from the elements' crystals and molecules, whose runs had their own cutoff and k-meshes, with no correction. The electrons' responses are plain r²SCAN's. The spectrum is our DFT code's, of independent electrons on a 2×2×2 mesh, with the empty bands raised by HSE06's shift. Tauc's line is fitted where α is 100,000 to 400,000 per cm. The index is at 1550 nm, from that spectrum alone. The index leaves out the defects' absorption, below the Tauc gap or under 0.25 eV in r²SCAN. From that cut up to the foot of the range of Tauc's fit, or to 0.2 eV above the cut if that is higher, ε₂ is capped by a curve of Tauc's form, (1 − cut/E)², which is scaled to meet the spectrum there, so that ε₂ falls to zero with no step. That shape is a choice. The index's standard error holds the cut and the cap still. A nearly gapless cell's index can be a fifth from the others'. The gap between a cell's HSE06 levels is left out where its gap at Γ in r²SCAN+rVV10 is under 0.25 eV, as such a cell may have a lower state with spin. In plain r²SCAN the mean gap of the cells whose HSE06 gaps are given is 0.74 eV at Γ, but 0.57 eV on the spectrum's mesh, so a gap at Γ can overstate a cell's band gap.", "check_against_measurements": {"summary": "Against measurements on chalcogenide films and glasses, this method's mean error, and its root-mean-square error in a change, were: density 3% low and 4% (32 cases, and 1 with no value); Young's modulus 14% low and 20% (32 cases); index 7% high and 11% (18 cases); dielectric constant κ 4% high and 24% (8 cases, and 2 with no value); Tauc gap 22% low and 29% (27 cases). Over amorphous materials of all sorts, they were 1% high and 2% for 50 bond lengths, and 1% high and 13% for 53 coordination numbers. Between like materials the Tauc gap did no better than predicting no change. There were too few cases to judge dielectric constant κ. No formation energy or thermal conductivity was compared. The check didn't have the cap on the spectrum, or our DFT code's relaxation, spectra and levels, so the errors with those are untested.", "properties": {"density": {"bar": "met", "least_change_taken_as_resolved": "10%"}, "Young's modulus": {"bar": "missed, with an error in a change of 20%, against a bar of 13% and 44% for predicting no change", "least_change_taken_as_resolved": "22%"}, "refractive index": {"bar": "missed, with an error in a change of 11%, against a bar of 3.5% and 22% for predicting no change", "least_change_taken_as_resolved": "13%"}, "mean bond length": {"bar": "missed, with an error in a change of 2.7% among films, against a bar of 2% and 22% for predicting no change", "least_change_taken_as_resolved": "4%"}, "mean coordination number": {"bar": "missed, with an error in a change of 13% (15% among films), against a bar of 10% and 69% for predicting no change", "least_change_taken_as_resolved": "17%"}}, "failed": {"Tauc gap, between like materials": "an error in a change of 29%, against a bar of 9% and 24% for predicting no change"}}, "density_g_per_cm3": {"mean": 4.597, "standard_error": 0.029, "cells": 6}, "youngs_modulus_gpa": null, "refractive_index": {"mean": 3.47, "standard_error": 0.041, "cells": 6}, "tauc_gap_ev": {"mean": 1.035, "standard_error": 0.028, "cells": 6}, "mean_coordination": {"mean": 2.667, "standard_error": 0.008, "cells": 6}, "mean_bond_length_angstrom": {"mean": 2.541, "standard_error": 0.002, "cells": 6}, "formation_energy_ev_per_atom": {"mean": -0.056, "standard_error": 0.001, "cells": 6}, "reuss_lower_bound_on_youngs_modulus_gpa": null, "neighbours": {"As": {"As": {"number": 1.805, "median_distance_angstrom": 2.481}, "S": {"number": 0.253, "median_distance_angstrom": 2.265}, "Sb": {"number": 0.966, "median_distance_angstrom": 2.7}}, "S": {"As": {"number": 0.204, "median_distance_angstrom": 2.265}, "Sb": {"number": 1.81, "median_distance_angstrom": 2.489}}, "Sb": {"As": {"number": 0.8, "median_distance_angstrom": 2.7}, "S": {"number": 1.862, "median_distance_angstrom": 2.489}, "Sb": {"number": 0.381, "median_distance_angstrom": 2.914}}}, "spectrum": {"note": "Near and below the gap it includes the defect states that so fast a quench leaves. There one cell's transition can dominate, and so coarse a mesh can exaggerate it. Points that those lowest transitions dominate are left out.", "photon_energy_ev": [1.0, 1.5, 2.0, 2.5, 3.0, 3.5, 4.0], "epsilon_2": [1.3, 3.61, 7.049, 10.263, 11.917, 12.983, 13.215]}, "each_cells_hse06_gap_between_levels_at_gamma_ev": [1.266, 1.188, null, 0.7, 1.02, 0.967], "hse06_shift_of_the_spectrum_ev": 0.328, "each_cells_refractive_index": [3.422, 3.429, 3.337, 3.571, 3.6, 3.455], "notes_on_the_results": {"why_null": "Values of youngs_modulus_gpa and reuss_lower_bound_on_youngs_modulus_gpa that aren't known to be sound are left out.", "remarks": ["Cell 2 gave no response to a field. As VASP had left it, its Born charges missed their sum rule by over 0.1 e an atom, as a stalled run's can, and it is left out.", "Cell 3 gave no response to a field. As VASP had left it, its gap in r²SCAN is under 0.25 eV, which is too narrow for a finite field.", "Cell 4 gave no response to a field. As VASP had left it, its electrons didn't converge along every axis, and its response is left out.", "HSE06's highest filled and lowest empty levels at Γ may be a defect's.", "HSE06's shift is how much further apart it puts the six levels on each side of the gap, on average, than r²SCAN does.", "Tauc's line is fitted to the cells' mean r²SCAN spectrum of independent electrons, raised by HSE06's shift, where α is 100,000 to 400,000 cm⁻¹.", "The cells that have a spectrum have a mean density of 4.597 g/cm³.", "The index depends on the place and the shape of its cut. With a linear ramp from 0.2 eV below the cut to 0.2 eV above it, in place of the cap, it would be 3.552."]}, "run_times": ["melt and quench on a learned NEP in LAMMPS, and an anneal on PET-MAD-S 1.6, 6 runs (100 atoms): 898 to 1,135 s each on 4 vCPUs (AMD EPYC).", "r²SCAN+rVV10 relaxation in our DFT code, 6 runs (100 atoms): 44 to 118 s each on 8 vCPUs (AMD EPYC).", "r²SCAN optical spectrum and HSE06 levels in our DFT code, 6 runs (100 atoms): 82 to 143 s each on 16 vCPUs (AMD EPYC)."]}